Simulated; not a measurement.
{"formula": "K2Os(NO)(NO2)2Cl3", "space_group": "P2_1/m", "property": "effective masses", "method": {"name": "r²SCAN without spin–orbit coupling or phonons, as the bare bands' conductivity masses, averaged over each edge's carriers at 300 K", "program": "The DFT code and BoltzTraP2 26.3.1"}, "notes": ["A carrier's mass is the harmonic mean over directions.", "The distance to the next band is the least at one k-point, among the states within 0.1 eV of the edge.", "A density-of-states mass gives the effective density of states at 300 K, and can lie under the conductivity mass where a band isn't parabolic.", "Spin–orbit coupling on its heavy atoms can change the masses markedly.", "Values are capped at 50 mₑ. A heavier mass is only rough, and the interpolation's noise can make it far too light.", "Coordinates of k are in the reciprocal axes of the conventional cell.", "The remaining notes are on the crystal's structure and ground state.", "A measured crystal that otherwise matches it is reported with a distortion to a lower symmetry, which the calculated one lacks.", "The gap in r²SCAN is typically 20 to 30% too narrow, by our tests."], "caution": "Some of these results are doubtful; see the notes after them.", "values": {"electron_mass_mₑ": 6.9, "electron_masses_by_direction_mₑ": {"along b": 4.3, "at 2° from c": 5.8, "at 2° from the normal to the bc plane": 34}, "electron_density_of_states_mass_mₑ": 5.8, "effective_density_of_conduction_states_at_300_K_per_cm3": 3.5e+20, "conduction_bottom_at": "zone-boundary point k = (0, 0, 0.5)", "distance_to_the_next_conduction_band_eV": 0.04, "hole_mass_mₑ": 8.5, "hole_masses_by_direction_mₑ": {"along a": 5.4, "along b": 6.1, "normal to the ab plane": "over 50"}, "hole_density_of_states_mass_mₑ": 11, "effective_density_of_valence_states_at_300_K_per_cm3": 9.2e+20, "valence_top_at": "near k = (0.5, 0.42, 0)", "distance_to_the_next_valence_band_eV": 0.0}, "structure": {"cell": {"a": 6.858, "b": 7.645, "c": 10.362, "beta": 102.24}, "sites": [["K", "2e", 0.1025, 0.25, 0.1274], ["K", "2e", 0.7187, 0.25, 0.466], ["Os", "2e", 0.3866, 0.25, 0.7652], ["N", "2e", 0.4991, 0.25, 0.9321], ["N", "4f", 0.1952, 0.057, 0.8024], ["Cl", "2e", 0.211, 0.25, 0.545], ["Cl", "4f", 0.3981, 0.5283, 0.2955], ["O", "2e", 0.5568, 0.25, 0.0451], ["O", "4f", 0.128, 0.5542, 0.719], ["O", "4f", 0.1521, 0.0511, 0.913]], "relaxed_in": "r²SCAN", "starting_structure": "a measured one from the Crystallography Open Database"}, "ground_state": {"method": "r²SCAN", "program": "dft", "energy_above_hull_meV_per_atom": 87, "magnetic_order": "none"}, "notes_on_the_results": {"notes": ["Holes, whose edge lies at a point near k = (0.5, 0.42, 0): 5.36 mₑ along a, 6.06 along b and 600 normal to the ab plane, with a harmonic mean of 8.49. Their density-of-states mass, with all bands and valleys, is 11.0 mₑ. At the edge's own wavevector, the next band lies 0.01 eV lower. Among the states within 0.1 eV of the edge, that vertical distance falls to zero.", "The remaining notes are on the crystal's structure and ground state.", "The crystal's relaxation began in space group P-1 with 28 atoms in the primitive cell, and ended within 0.03 Å of the higher symmetry of space group P2_1/m."], "on_the_method": {"known_error": "We have no test on bands as narrow as its electrons' and holes', whose masses depend strongly on the functional, and whose real carriers often hop as small polarons."}}, "run_times": {"this_property": ["r²SCAN single point with band energies, 5 runs (28 atoms, 18 k-points): from 14 s (bands at 50 k-points) to 52 s (bands at 320 k-points) on 16 vCPUs (AMD EPYC), summing to 2.9 min.", "r²SCAN single point with band energies (28 atoms, 18 k-points, bands at 1 k-point): 16 s on 4 vCPUs (AMD EPYC).", "BoltzTraP2, band interpolation and Boltzmann transport (28 atoms, 6 bands, 380 irreducible k-points): 4 s on 4 vCPUs (AMD EPYC).", "Together these used 48 vCPU-minutes."]}}